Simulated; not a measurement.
{"formula": "Ba2PbAmO6", "space_group": "P-1", "property": "magnetic ground state among collinear orders", "method": {"name": "r²SCAN", "program": "dft", "known_error": "On compounds of Ce, Yb and the actinides in our tests, it told rightly whether a magnet has a net moment or is an antiferromagnet in 29 of 41, and gave moments to 30 of 43 that have no magnetic order."}, "notes": ["The moments are spins alone, and a site's is that within a sphere whose radius is about 0.4 of its atom's shortest bond.", "A label such as O2 counts that element's sites, in the structure's order.", "The values with spin–orbit coupling rest on a further run, with no atom moved and the spins started along c. All the others leave it out.", "The crystal's structure is within 0.1 Å of space group I4/m.", "Nearly all the compounds of Am from which the hull is built are copies of like elements' compounds, so a missing competing phase is likelier than usual.", "A partly filled 5f shell has several states in r²SCAN, and a calculation can end in one that is up to 0.1 eV per atom above the lowest, with another gap and another ranking of the magnetic orders. An order of the 5f electrons can distort a crystal far more here than it really does: in our tests it strained a cubic one by 3.5%. In our tests against measurement, r²SCAN bound trivalent americium too weakly, by about 0.8 eV for each Am atom, and tetravalent by 0.4. So it can make americium divalent where it really isn't.", "The moments on americium are the spins alone, without the orbital moment, which opposes the spin and is usually as large or larger. The real moments on americium, and their order, may be quite different, or they may vanish.", "The fillings of the 5f orbitals in these states weren't compared, so some of the difference between them may not be a coupling of the spins.", "r²SCAN puts the filled 5f levels of americium too high and the empty ones too low, so the real gap may be much wider than r²SCAN's, as it was by 1.5 to 2 eV in our tests of three dioxides."], "caution": "Some of these results are doubtful; see the notes after them.", "structure": {"cell": {"a": 6.08, "b": 6.08, "c": 6.139, "alpha": 60.41, "beta": 60.37, "gamma": 89.99}, "sites": [["Ba", "2i", 0.2503, 0.7511, 0.4999], ["Pb", "1a", 0, 0, 0], ["Am", "1e", 0.5, 0.5, 0], ["O", "2i", 0.1999, 0.6962, 0.0096], ["O", "2i", 0.2486, 0.2381, 0.5108], ["O", "2i", 0.3, 0.2055, 0.9982]], "relaxed_in": "r²SCAN", "starting_structure": "a guess, made by putting other elements into another crystal's structure, with its cell estimated from like compounds, by learned potentials and a fit to DFT's volumes"}, "values": {"magnetic_order": "ferromagnetic", "kind_of_order_is_decided_in_this_method": true, "net_moment_μB_per_formula_unit": 5.0, "magnetisation_T": 0.36, "site_moments_μB": {"Am": 4.55, "O2": -0.04, "O1": -0.03, "O3": -0.03}, "with_spin_orbit": {"sizes_of_spin_moments_μB": {"Am": 4.34}, "net_spin_moment_μB_per_formula_unit": 4.83}, "without_it_on_the_same_k_points": {"sizes_of_spin_moments_μB": {"Am": 4.55}, "net_spin_moment_μB_per_formula_unit": 5.0}, "list_of_orders_from_another_structure_or_filling": [{"order": "parallel spins", "energy_meV_per_magnetic_atom": 0}, {"order": "spins opposed in 1/6 of the Am–Am pairs at 6.11 Å", "energy_meV_per_magnetic_atom": 34}, {"order": "spins opposed in 1/3 of the Am–Am pairs at 6.11 Å", "energy_meV_per_magnetic_atom": 57}, {"order": "spins opposed in 2/3 of the Am–Am pairs at 6.11 Å", "energy_meV_per_magnetic_atom": 70}, {"order": "spins opposed in all of the Am–Am pairs at 6.11 Å", "energy_meV_per_magnetic_atom": 119}]}, "ground_state": {"method": "r²SCAN", "program": "dft", "energy_above_hull_meV_per_atom": 0}, "notes_on_the_results": {"notes": ["By their coarse meshes of k-points, the list's energies can be several meV off.", "The runs in the list of orders had another structure, spin state or filling of the orbitals than the ground state, so their energies don't measure the coupling of its spins.", "The crystal's relaxation began in space group R-3 with 10 atoms in the primitive cell, and didn't keep that symmetry.", "This is the lowest state found from five collinear starts. The list's distances and energies, per Am, are from rougher runs with fewer k-points, on the structure to which parallel spins first relaxed. With the two compared states relaxed and with the full k-points, the best other state of short period (spins opposed in 1/3 of the pairs at 6.11 Å) lies 27 meV per Am higher. An order that turns over less often, as with two layers up and two down, or unevenly, as with one spin in four, lies closer to parallel spins, at +14.0 meV per Am with the full k-points, but isn't counted as the best other state. In the list, the states at 0 and +119 are metals.", "Parallel spins gain 63 meV per Am by a distortion that changes the crystal's symmetry, to which an opposed order led, and the comparison allows for that. Much of that gain may come from another filling of the f orbitals, and not from the atoms' moves."]}}